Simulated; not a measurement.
{"formula": "TlAuSe", "space_group": "Imma", "property": "plasma frequency and Fermi velocity", "method": {"name": "r²SCAN+rVV10", "program": "The DFT code and BoltzTraP2 26.3.1", "known_error": "In our tests on 28 metals, its plasma frequencies missed the measured ones by 13% in the median and were mostly too high, most of all in the magnets Fe and FeSn, at 1.7 and 2.6 times the measured."}, "notes": ["BoltzTraP2 interpolated the bands from 531 irreducible k-points. The sums over the Fermi surface are at 300 K, without spin–orbit coupling. The plasma frequency is Drude's, unscreened. All electrons are taken to have one mean free path λ, which isn't calculated. Correlations that make electrons heavier are left out."], "caution": "Some of these results are doubtful; see the notes after them.", "values": {"plasma_frequency_eV": 0.62, "rms_fermi_velocity_1e5_m_per_s": 3.5, "resistivity_times_mean_free_path_1e-16_ohm_m2": 540, "lowest_plasma_frequency_eV": 0.56, "highest_plasma_frequency_eV": 0.69, "resistivity_times_mean_free_path_along_best_axis_1e-16_ohm_m2": 465, "resistivity_times_mean_free_path_along_worst_axis_1e-16_ohm_m2": 705}, "structure": {"cell": {"a": 6.47, "b": 8.98, "c": 5.636}, "sites": [["Tl", "4a", 0, 0, 0], ["Au", "4c", 0.25, 0.25, 0.25], ["Se", "4e", 0, 0.25, 0.5761]], "relaxed_in": "r²SCAN+rVV10", "starting_structure": "a calculated one from the Alexandria database"}, "ground_state": {"method": "r²SCAN+rVV10", "program": "dft", "energy_above_hull_meV_per_atom": 17, "magnetic_order": "none"}, "notes_on_the_results": {"notes": ["The plasma frequency is 0.69 eV along c, 0.61 along b and 0.56 along a, with a root mean square of 0.62. On their own k-mesh, these sums have 0.033 states per eV and atom at the Fermi level.", "The resistivity times λ is 465 × 10⁻¹⁶ Ω m² along c, 504 along b and 705 along a, with a harmonic mean of 540.", "In this method it has few carriers, whose number rests on a slight overlap of the bands, so these figures are only rough."]}, "run_times": {"this_property": ["r²SCAN+rVV10 single point with band energies (6 atoms, 288 k-points, bands at 95 k-points): 22 s on 4 vCPUs (Intel Xeon).", "r²SCAN+rVV10 single point with band energies, 4 runs (6 atoms, 288 k-points): from 10 s (bands at 231 k-points) to 19 s (bands at 531 k-points) on 16 vCPUs (Intel Xeon), summing to 57 s.", "BoltzTraP2, band interpolation and Boltzmann transport, 3 runs (6 atoms, 3 bands): from 3 s (231 irreducible k-points) to 4 s (95 irreducible k-points) on 4 vCPUs (AMD EPYC), summing to 10 s.", "Together these used 17 vCPU-minutes."]}}